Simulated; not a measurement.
{"formula": "KSb3O5", "space_group": "P2_1/c", "property": "effective masses", "method": {"name": "r²SCAN without spin–orbit coupling or phonons, as the bare bands' conductivity masses, averaged over each edge's carriers at 300 K", "program": "The DFT code and BoltzTraP2 26.3.1", "known_error": "In our tests against HSE06 with spin–orbit coupling, r²SCAN's mean masses were 8% off for the electrons of 12 semiconductors and 13% off for the holes of nine, which were mostly too light."}, "notes": ["A carrier's mass is the harmonic mean over directions.", "The distance to the next band is the least at one k-point, among the states within 0.1 eV of the edge.", "Coordinates of k are in the reciprocal axes of the conventional cell.", "The remaining notes are on the crystal's structure and ground state.", "The gap in r²SCAN is typically 20 to 30% too narrow, by our tests."], "values": {"electron_mass_mₑ": 2.1, "electron_masses_by_direction_mₑ": {"at 8° from [101]": 1.5, "along b": 2.5, "along [10−1]": 2.7}, "electron_density_of_states_mass_mₑ": 2.9, "effective_density_of_conduction_states_at_300_K_per_cm3": 1.2e+20, "conduction_bottom_at": "near k = (0.44, 0, 0.1)", "distance_to_the_next_conduction_band_eV": 0.0, "hole_mass_mₑ": 2.2, "hole_masses_by_direction_mₑ": {"along b": 1.5, "at 6° from c": 1.9, "at 6° from the normal to the bc plane": 6.7}, "hole_density_of_states_mass_mₑ": 2.3, "effective_density_of_valence_states_at_300_K_per_cm3": 8.9e+19, "valence_top_at": "Γ", "distance_to_the_next_valence_band_eV": 0.08}, "structure": {"cell": {"a": 7.051, "b": 14.024, "c": 8.05, "beta": 120.36}, "sites": [["K", "4e", 0.0523, 0.2406, 0.45], ["Sb", "4e", 0.0146, 0.0147, 0.7108], ["Sb", "4e", 0.4599, 0.6019, 0.1364], ["Sb", "4e", 0.4893, 0.6439, 0.5747], ["O", "4e", 0.1775, 0.6312, 0.8953], ["O", "4e", 0.196, 0.0384, 0.5909], ["O", "4e", 0.254, 0.0984, 0.9325], ["O", "4e", 0.3361, 0.6562, 0.2889], ["O", "4e", 0.3917, 0.2252, 0.3623]], "relaxed_in": "r²SCAN", "starting_structure": "a measured one from the Crystallography Open Database"}, "ground_state": {"method": "r²SCAN", "program": "dft", "energy_above_hull_meV_per_atom": 0, "magnetic_order": "none"}, "run_times": {"this_property": ["r²SCAN single point with band energies, 7 runs (36 atoms, 18 k-points): from 10 s (bands at 1 k-point) to 94 s (bands at 320 k-points) on 16 vCPUs, summing to 6.2 min.", "BoltzTraP2, band interpolation and Boltzmann transport (36 atoms, 12 bands, 627 irreducible k-points): 21 s on 4 vCPUs (Intel Xeon).", "Together these used 1.7 vCPU-hours."]}}